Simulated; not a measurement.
{"series": "Core levels after adsorption of AlMe2(OiPr) on α-cristobalite SiO₂(101)", "what_changes": "how the surface is ended", "about": "These values are gathered from the members' own records, and the series may have further members that aren't given here. A pair of members is compared in the methods that have both. The methods disagree on it if two put it in opposite orders, each by more than any stated margin, and it's otherwise too close to tell if one is within that margin. Signs are counted likewise. A percentage is null where the mean size is within the margin. Agreement between methods doesn't show that they're right.", "quantities": [{"quantity": "Al 2p3/2 binding energy from the clean face's vacuum level, in eV", "methods_and_checks": ["Plane-wave PAW DFT in VASP 6.6.1, as the difference of total energies with and without a core hole, corrected on a surface for the hole's periodic images. Each functional takes the same structure, which r²SCAN+rVV10 in our DFT code relaxed, mostly from a learned potential's proposal. Each element's binding energies are tied to one measured line, so the functionals' agreement on their size shows little, and it's their changes between members that test them. The runs have a frozen core, and on our test molecules r²SCAN's 2p shifts of Al, Si, P and S were on average 6 to 7% larger than all-electron PySCF's, by up to 0.6 eV, and some metals' were off by as large a share or more. A small shift whose initial- and final-state parts nearly cancel can be off by a larger one. A member with unlike atoms of an element gives the sort that its note names. Unless the quantity names an element, that atom can be of another element from one member to the next, as the one that binds comes first. Outside metals each face has its own zero, its vacuum level, so a change of binding energy between faces includes that of their potentials, and spectra wouldn't show it as it stands. Members can differ in their site and coverage, and their own records have the known errors."], "members": [{"member": "α-cristobalite SiO₂(101) with 4.9 F per nm²", "note": "2p3/2 of Al in AlMe2(OiPr), bonded to O and 2 C, and to O of the surface; its sort is unchecked against measurements", "r²SCAN": 80.0, "HSE06": 79.97, "PBEsol": 79.85}, {"member": "α-cristobalite SiO₂(101) with 4.9 single silanols per nm²", "note": "2p3/2 of Al in AlMe2(OiPr), bonded to O and 2 C, and to O of the surface; its sort is unchecked against measurements", "r²SCAN": 78.89, "HSE06": 78.84, "PBEsol": 78.78}, {"member": "α-cristobalite SiO₂(101) with 2.4 OSiMe₃ and 2.4 OH per nm²", "note": "2p3/2 of Al in AlMe2(OiPr), bonded to O and 2 C, and to O of the surface; its sort is unchecked against measurements", "r²SCAN": 77.56, "HSE06": 77.48, "PBEsol": 77.43}], "agreement": {"margin": 0.1, "all methods": {"on_each_member's_sign": {"agree": 3, "disagree": 0}, "on_each_pair's_order": {"agree": 3, "disagree": 0}}, "HSE06 against r²SCAN": {"on_each_member's_sign": {"agree": 3, "disagree": 0}, "on_each_pair's_order": {"agree": 3, "disagree": 0}, "mean_difference": -0.0533, "mean_absolute_difference_as_percent_of_the_mean_size": 0.1, "mean_absolute_difference_in_changes_between_members_as_percent_of_their_mean_size": 2.0}, "PBEsol against r²SCAN": {"on_each_member's_sign": {"agree": 3, "disagree": 0}, "on_each_pair's_order": {"agree": 3, "disagree": 0}, "mean_difference": -0.13, "mean_absolute_difference_as_percent_of_the_mean_size": 0.2, "mean_absolute_difference_in_changes_between_members_as_percent_of_their_mean_size": 1.6}}}, {"quantity": "shift from free AlMe2(OiPr)'s Al bonded to O and 2 C, in eV", "methods_and_checks": ["Plane-wave PAW DFT in VASP 6.6.1, as the difference of total energies with and without a core hole, corrected on a surface for the hole's periodic images. Each functional takes the same structure, which r²SCAN+rVV10 in our DFT code relaxed, mostly from a learned potential's proposal. Each element's binding energies are tied to one measured line, so the functionals' agreement on their size shows little, and it's their changes between members that test them. The runs have a frozen core, and on our test molecules r²SCAN's 2p shifts of Al, Si, P and S were on average 6 to 7% larger than all-electron PySCF's, by up to 0.6 eV, and some metals' were off by as large a share or more. A small shift whose initial- and final-state parts nearly cancel can be off by a larger one. A member with unlike atoms of an element gives the sort that its note names. Unless the quantity names an element, that atom can be of another element from one member to the next, as the one that binds comes first. Outside metals each face has its own zero, its vacuum level, so a change of binding energy between faces includes that of their potentials, and spectra wouldn't show it as it stands. Members can differ in their site and coverage, and their own records have the known errors."], "members": [{"member": "α-cristobalite SiO₂(101) with 4.9 F per nm²", "note": "2p3/2 of Al in AlMe2(OiPr), bonded to O and 2 C, and to O of the surface; counted from free AlMe2(OiPr)'s Al bonded to O and 2 C; its sort is unchecked against measurements", "r²SCAN": 0.57, "HSE06": 0.54, "PBEsol": 0.47}, {"member": "α-cristobalite SiO₂(101) with 4.9 single silanols per nm²", "note": "2p3/2 of Al in AlMe2(OiPr), bonded to O and 2 C, and to O of the surface; counted from free AlMe2(OiPr)'s Al bonded to O and 2 C; its sort is unchecked against measurements", "r²SCAN": -0.55, "HSE06": -0.59, "PBEsol": -0.59}, {"member": "α-cristobalite SiO₂(101) with 2.4 OSiMe₃ and 2.4 OH per nm²", "note": "2p3/2 of Al in AlMe2(OiPr), bonded to O and 2 C, and to O of the surface; counted from free AlMe2(OiPr)'s Al bonded to O and 2 C; its sort is unchecked against measurements", "r²SCAN": -1.88, "HSE06": -1.94, "PBEsol": -1.95}], "agreement": {"margin": 0.1, "all methods": {"on_each_member's_sign": {"agree": 3, "disagree": 0}, "on_each_pair's_order": {"agree": 3, "disagree": 0}}, "HSE06 against r²SCAN": {"on_each_member's_sign": {"agree": 3, "disagree": 0}, "on_each_pair's_order": {"agree": 3, "disagree": 0}, "mean_difference": -0.0433, "mean_absolute_difference_as_percent_of_the_mean_size": 4.3, "mean_absolute_difference_in_changes_between_members_as_percent_of_their_mean_size": 1.2}, "PBEsol against r²SCAN": {"on_each_member's_sign": {"agree": 3, "disagree": 0}, "on_each_pair's_order": {"agree": 3, "disagree": 0}, "mean_difference": -0.07, "mean_absolute_difference_as_percent_of_the_mean_size": 7.0, "mean_absolute_difference_in_changes_between_members_as_percent_of_their_mean_size": 2.4}}}, {"quantity": "O 1s binding energy from the clean face's vacuum level, in eV", "methods_and_checks": ["Plane-wave PAW DFT in VASP 6.6.1, as the difference of total energies with and without a core hole, corrected on a surface for the hole's periodic images. Each functional takes the same structure, which r²SCAN+rVV10 in our DFT code relaxed, mostly from a learned potential's proposal. Each element's binding energies are tied to one measured line, so the functionals' agreement on their size shows little, and it's their changes between members that test them. The runs have a frozen core, and on our test molecules r²SCAN's 2p shifts of Al, Si, P and S were on average 6 to 7% larger than all-electron PySCF's, by up to 0.6 eV, and some metals' were off by as large a share or more. A small shift whose initial- and final-state parts nearly cancel can be off by a larger one. A member with unlike atoms of an element gives the sort that its note names. Unless the quantity names an element, that atom can be of another element from one member to the next, as the one that binds comes first. Outside metals each face has its own zero, its vacuum level, so a change of binding energy between faces includes that of their potentials, and spectra wouldn't show it as it stands. Members can differ in their site and coverage, and their own records have the known errors."], "members": [{"member": "α-cristobalite SiO₂(101) with 4.9 F per nm²", "note": "1s of O in AlMe2(OiPr), bonded to C and Al, and to Si of the surface; its sort is unchecked against measurements", "r²SCAN": 539.55, "HSE06": 539.56, "PBEsol": 539.56}, {"member": "α-cristobalite SiO₂(101) with 4.9 single silanols per nm²", "note": "1s of O in AlMe2(OiPr), bonded to C and Al; its sort is unchecked against measurements", "r²SCAN": 536.86, "HSE06": 536.81, "PBEsol": 536.98}, {"member": "α-cristobalite SiO₂(101) with 2.4 OSiMe₃ and 2.4 OH per nm²", "note": "1s of O in AlMe2(OiPr), bonded to C and Al; its sort is unchecked against measurements", "r²SCAN": 535.09, "HSE06": 535.03, "PBEsol": 535.19}], "agreement": {"margin": 0.1, "all methods": {"on_each_member's_sign": {"agree": 3, "disagree": 0}, "on_each_pair's_order": {"agree": 3, "disagree": 0}}, "HSE06 against r²SCAN": {"on_each_member's_sign": {"agree": 3, "disagree": 0}, "on_each_pair's_order": {"agree": 3, "disagree": 0}, "mean_difference": -0.0333, "mean_absolute_difference_as_percent_of_the_mean_size": 0.0, "mean_absolute_difference_in_changes_between_members_as_percent_of_their_mean_size": 1.6}, "PBEsol against r²SCAN": {"on_each_member's_sign": {"agree": 3, "disagree": 0}, "on_each_pair's_order": {"agree": 3, "disagree": 0}, "mean_difference": 0.0767, "mean_absolute_difference_as_percent_of_the_mean_size": 0.0, "mean_absolute_difference_in_changes_between_members_as_percent_of_their_mean_size": 2.5}}}, {"quantity": "shift from free AlMe2(OiPr)'s O bonded to C and Al, in eV", "methods_and_checks": ["Plane-wave PAW DFT in VASP 6.6.1, as the difference of total energies with and without a core hole, corrected on a surface for the hole's periodic images. Each functional takes the same structure, which r²SCAN+rVV10 in our DFT code relaxed, mostly from a learned potential's proposal. Each element's binding energies are tied to one measured line, so the functionals' agreement on their size shows little, and it's their changes between members that test them. The runs have a frozen core, and on our test molecules r²SCAN's 2p shifts of Al, Si, P and S were on average 6 to 7% larger than all-electron PySCF's, by up to 0.6 eV, and some metals' were off by as large a share or more. A small shift whose initial- and final-state parts nearly cancel can be off by a larger one. A member with unlike atoms of an element gives the sort that its note names. Unless the quantity names an element, that atom can be of another element from one member to the next, as the one that binds comes first. Outside metals each face has its own zero, its vacuum level, so a change of binding energy between faces includes that of their potentials, and spectra wouldn't show it as it stands. Members can differ in their site and coverage, and their own records have the known errors."], "members": [{"member": "α-cristobalite SiO₂(101) with 4.9 F per nm²", "note": "1s of O in AlMe2(OiPr), bonded to C and Al, and to Si of the surface; counted from free AlMe2(OiPr)'s O bonded to C and Al; its sort is unchecked against measurements", "r²SCAN": 2.75, "HSE06": 2.81, "PBEsol": 2.64}, {"member": "α-cristobalite SiO₂(101) with 4.9 single silanols per nm²", "note": "1s of O in AlMe2(OiPr), bonded to C and Al; counted from free AlMe2(OiPr)'s O bonded to C and Al; its sort is unchecked against measurements", "r²SCAN": 0.06, "HSE06": 0.07, "PBEsol": 0.06}, {"member": "α-cristobalite SiO₂(101) with 2.4 OSiMe₃ and 2.4 OH per nm²", "note": "1s of O in AlMe2(OiPr), bonded to C and Al; counted from free AlMe2(OiPr)'s O bonded to C and Al; its sort is unchecked against measurements", "r²SCAN": -1.71, "HSE06": -1.72, "PBEsol": -1.73}], "agreement": {"margin": 0.1, "all methods": {"on_each_member's_sign": {"agree": 2, "disagree": 0, "too_close_to_tell": 1}, "on_each_pair's_order": {"agree": 3, "disagree": 0}}, "HSE06 against r²SCAN": {"on_each_member's_sign": {"agree": 2, "disagree": 0, "too_close_to_tell": 1}, "on_each_pair's_order": {"agree": 3, "disagree": 0}, "mean_difference": 0.02, "mean_absolute_difference_as_percent_of_the_mean_size": 1.8, "mean_absolute_difference_in_changes_between_members_as_percent_of_their_mean_size": 1.6}, "PBEsol against r²SCAN": {"on_each_member's_sign": {"agree": 2, "disagree": 0, "too_close_to_tell": 1}, "on_each_pair's_order": {"agree": 3, "disagree": 0}, "mean_difference": -0.0433, "mean_absolute_difference_as_percent_of_the_mean_size": 2.9, "mean_absolute_difference_in_changes_between_members_as_percent_of_their_mean_size": 2.5}}}, {"quantity": "C 1s binding energy from the clean face's vacuum level, in eV", "methods_and_checks": ["Plane-wave PAW DFT in VASP 6.6.1, as the difference of total energies with and without a core hole, corrected on a surface for the hole's periodic images. Each functional takes the same structure, which r²SCAN+rVV10 in our DFT code relaxed, mostly from a learned potential's proposal. Each element's binding energies are tied to one measured line, so the functionals' agreement on their size shows little, and it's their changes between members that test them. The runs have a frozen core, and on our test molecules r²SCAN's 2p shifts of Al, Si, P and S were on average 6 to 7% larger than all-electron PySCF's, by up to 0.6 eV, and some metals' were off by as large a share or more. A small shift whose initial- and final-state parts nearly cancel can be off by a larger one. A member with unlike atoms of an element gives the sort that its note names. Unless the quantity names an element, that atom can be of another element from one member to the next, as the one that binds comes first. Outside metals each face has its own zero, its vacuum level, so a change of binding energy between faces includes that of their potentials, and spectra wouldn't show it as it stands. Members can differ in their site and coverage, and their own records have the known errors."], "members": [{"member": "α-cristobalite SiO₂(101) with 4.9 F per nm²", "note": "1s of C in AlMe2(OiPr), bonded to 3 H and Al; its sort is unchecked against measurements", "r²SCAN": 289.59, "HSE06": 289.63, "PBEsol": 289.61}, {"member": "α-cristobalite SiO₂(101) with 4.9 single silanols per nm²", "note": "1s of C in AlMe2(OiPr), bonded to 3 H and Al; its sort is unchecked against measurements", "r²SCAN": 288.58, "HSE06": 288.6, "PBEsol": 288.64}, {"member": "α-cristobalite SiO₂(101) with 2.4 OSiMe₃ and 2.4 OH per nm²", "note": "1s of C in AlMe2(OiPr), bonded to 3 H and Al; its sort is unchecked against measurements", "r²SCAN": 287.49, "HSE06": 287.49, "PBEsol": 287.52}], "agreement": {"margin": 0.1, "all methods": {"on_each_member's_sign": {"agree": 3, "disagree": 0}, "on_each_pair's_order": {"agree": 3, "disagree": 0}}, "HSE06 against r²SCAN": {"on_each_member's_sign": {"agree": 3, "disagree": 0}, "on_each_pair's_order": {"agree": 3, "disagree": 0}, "mean_difference": 0.02, "mean_absolute_difference_as_percent_of_the_mean_size": 0.0, "mean_absolute_difference_in_changes_between_members_as_percent_of_their_mean_size": 1.9}, "PBEsol against r²SCAN": {"on_each_member's_sign": {"agree": 3, "disagree": 0}, "on_each_pair's_order": {"agree": 3, "disagree": 0}, "mean_difference": 0.0367, "mean_absolute_difference_as_percent_of_the_mean_size": 0.0, "mean_absolute_difference_in_changes_between_members_as_percent_of_their_mean_size": 1.9}}}, {"quantity": "shift from free AlMe2(OiPr)'s C bonded to 3 H and Al, in eV", "methods_and_checks": ["Plane-wave PAW DFT in VASP 6.6.1, as the difference of total energies with and without a core hole, corrected on a surface for the hole's periodic images. Each functional takes the same structure, which r²SCAN+rVV10 in our DFT code relaxed, mostly from a learned potential's proposal. Each element's binding energies are tied to one measured line, so the functionals' agreement on their size shows little, and it's their changes between members that test them. The runs have a frozen core, and on our test molecules r²SCAN's 2p shifts of Al, Si, P and S were on average 6 to 7% larger than all-electron PySCF's, by up to 0.6 eV, and some metals' were off by as large a share or more. A small shift whose initial- and final-state parts nearly cancel can be off by a larger one. A member with unlike atoms of an element gives the sort that its note names. Unless the quantity names an element, that atom can be of another element from one member to the next, as the one that binds comes first. Outside metals each face has its own zero, its vacuum level, so a change of binding energy between faces includes that of their potentials, and spectra wouldn't show it as it stands. Members can differ in their site and coverage, and their own records have the known errors."], "members": [{"member": "α-cristobalite SiO₂(101) with 4.9 F per nm²", "note": "1s of C in AlMe2(OiPr), bonded to 3 H and Al; counted from free AlMe2(OiPr)'s C bonded to 3 H and Al; its sort is unchecked against measurements", "r²SCAN": 0.01, "HSE06": 0.01, "PBEsol": -0.06}, {"member": "α-cristobalite SiO₂(101) with 4.9 single silanols per nm²", "note": "1s of C in AlMe2(OiPr), bonded to 3 H and Al; counted from free AlMe2(OiPr)'s C bonded to 3 H and Al; its sort is unchecked against measurements", "r²SCAN": -1.0, "HSE06": -1.01, "PBEsol": -1.03}, {"member": "α-cristobalite SiO₂(101) with 2.4 OSiMe₃ and 2.4 OH per nm²", "note": "1s of C in AlMe2(OiPr), bonded to 3 H and Al; counted from free AlMe2(OiPr)'s C bonded to 3 H and Al; its sort is unchecked against measurements", "r²SCAN": -2.09, "HSE06": -2.13, "PBEsol": -2.16}], "agreement": {"margin": 0.1, "all methods": {"on_each_member's_sign": {"agree": 2, "disagree": 0, "too_close_to_tell": 1}, "on_each_pair's_order": {"agree": 3, "disagree": 0}}, "HSE06 against r²SCAN": {"on_each_member's_sign": {"agree": 2, "disagree": 0, "too_close_to_tell": 1}, "on_each_pair's_order": {"agree": 3, "disagree": 0}, "mean_difference": -0.0167, "mean_absolute_difference_as_percent_of_the_mean_size": 1.6, "mean_absolute_difference_in_changes_between_members_as_percent_of_their_mean_size": 1.9}, "PBEsol against r²SCAN": {"on_each_member's_sign": {"agree": 2, "disagree": 0, "too_close_to_tell": 1}, "on_each_pair's_order": {"agree": 3, "disagree": 0}, "mean_difference": -0.0567, "mean_absolute_difference_as_percent_of_the_mean_size": 5.5, "mean_absolute_difference_in_changes_between_members_as_percent_of_their_mean_size": 1.9}}}, {"quantity": "shift from free AlMe2(OiPr)'s C bonded to H, O and 2 C, in eV", "methods_and_checks": ["Plane-wave PAW DFT in VASP 6.6.1, as the difference of total energies with and without a core hole, corrected on a surface for the hole's periodic images. Each functional takes the same structure, which r²SCAN+rVV10 in our DFT code relaxed, mostly from a learned potential's proposal. Each element's binding energies are tied to one measured line, so the functionals' agreement on their size shows little, and it's their changes between members that test them. The runs have a frozen core, and on our test molecules r²SCAN's 2p shifts of Al, Si, P and S were on average 6 to 7% larger than all-electron PySCF's, by up to 0.6 eV, and some metals' were off by as large a share or more. A small shift whose initial- and final-state parts nearly cancel can be off by a larger one. A member with unlike atoms of an element gives the sort that its note names. Unless the quantity names an element, that atom can be of another element from one member to the next, as the one that binds comes first. Outside metals each face has its own zero, its vacuum level, so a change of binding energy between faces includes that of their potentials, and spectra wouldn't show it as it stands. Members can differ in their site and coverage, and their own records have the known errors."], "members": [{"member": "α-cristobalite SiO₂(101) with 4.9 F per nm²", "note": "1s of C in AlMe2(OiPr), bonded to H, O and 2 C; counted from free AlMe2(OiPr)'s C bonded to H, O and 2 C; its sort is unchecked against measurements", "r²SCAN": 1.37, "HSE06": 1.43, "PBEsol": 1.28}, {"member": "α-cristobalite SiO₂(101) with 4.9 single silanols per nm²", "note": "1s of C in AlMe2(OiPr), bonded to H, O and 2 C; counted from free AlMe2(OiPr)'s C bonded to H, O and 2 C; its sort is unchecked against measurements", "r²SCAN": -0.11, "HSE06": -0.1, "PBEsol": -0.13}, {"member": "α-cristobalite SiO₂(101) with 2.4 OSiMe₃ and 2.4 OH per nm²", "note": "1s of C in AlMe2(OiPr), bonded to H, O and 2 C; counted from free AlMe2(OiPr)'s C bonded to H, O and 2 C; its sort is unchecked against measurements", "r²SCAN": -1.52, "HSE06": -1.54, "PBEsol": -1.56}], "agreement": {"margin": 0.1, "all methods": {"on_each_member's_sign": {"agree": 2, "disagree": 0, "too_close_to_tell": 1}, "on_each_pair's_order": {"agree": 3, "disagree": 0}}, "HSE06 against r²SCAN": {"on_each_member's_sign": {"agree": 2, "disagree": 0, "too_close_to_tell": 1}, "on_each_pair's_order": {"agree": 3, "disagree": 0}, "mean_difference": 0.0167, "mean_absolute_difference_as_percent_of_the_mean_size": 3.0, "mean_absolute_difference_in_changes_between_members_as_percent_of_their_mean_size": 2.8}, "PBEsol against r²SCAN": {"on_each_member's_sign": {"agree": 3, "disagree": 0}, "on_each_pair's_order": {"agree": 3, "disagree": 0}, "mean_difference": -0.05, "mean_absolute_difference_as_percent_of_the_mean_size": 5.0, "mean_absolute_difference_in_changes_between_members_as_percent_of_their_mean_size": 2.4}}}, {"quantity": "shift from free AlMe2(OiPr)'s C bonded to 3 H and C, in eV", "methods_and_checks": ["Plane-wave PAW DFT in VASP 6.6.1, as the difference of total energies with and without a core hole, corrected on a surface for the hole's periodic images. Each functional takes the same structure, which r²SCAN+rVV10 in our DFT code relaxed, mostly from a learned potential's proposal. Each element's binding energies are tied to one measured line, so the functionals' agreement on their size shows little, and it's their changes between members that test them. The runs have a frozen core, and on our test molecules r²SCAN's 2p shifts of Al, Si, P and S were on average 6 to 7% larger than all-electron PySCF's, by up to 0.6 eV, and some metals' were off by as large a share or more. A small shift whose initial- and final-state parts nearly cancel can be off by a larger one. A member with unlike atoms of an element gives the sort that its note names. Unless the quantity names an element, that atom can be of another element from one member to the next, as the one that binds comes first. Outside metals each face has its own zero, its vacuum level, so a change of binding energy between faces includes that of their potentials, and spectra wouldn't show it as it stands. Members can differ in their site and coverage, and their own records have the known errors."], "members": [{"member": "α-cristobalite SiO₂(101) with 4.9 F per nm²", "note": "1s of C in AlMe2(OiPr), bonded to 3 H and C; counted from free AlMe2(OiPr)'s C bonded to 3 H and C; its sort is unchecked against measurements", "r²SCAN": 0.89, "HSE06": 0.9, "PBEsol": 0.8}, {"member": "α-cristobalite SiO₂(101) with 4.9 single silanols per nm²", "note": "1s of C in AlMe2(OiPr), bonded to 3 H and C; counted from free AlMe2(OiPr)'s C bonded to 3 H and C; its sort is unchecked against measurements", "r²SCAN": -0.25, "HSE06": -0.24, "PBEsol": -0.28}, {"member": "α-cristobalite SiO₂(101) with 2.4 OSiMe₃ and 2.4 OH per nm²", "note": "1s of C in AlMe2(OiPr), bonded to 3 H and C; counted from free AlMe2(OiPr)'s C bonded to 3 H and C; its sort is unchecked against measurements", "r²SCAN": -1.33, "HSE06": -1.33, "PBEsol": -1.36}], "agreement": {"margin": 0.1, "all methods": {"on_each_member's_sign": {"agree": 3, "disagree": 0}, "on_each_pair's_order": {"agree": 3, "disagree": 0}}, "HSE06 against r²SCAN": {"on_each_member's_sign": {"agree": 3, "disagree": 0}, "on_each_pair's_order": {"agree": 3, "disagree": 0}, "mean_difference": 0.00667, "mean_absolute_difference_as_percent_of_the_mean_size": 0.8, "mean_absolute_difference_in_changes_between_members_as_percent_of_their_mean_size": 0.5}, "PBEsol against r²SCAN": {"on_each_member's_sign": {"agree": 3, "disagree": 0}, "on_each_pair's_order": {"agree": 3, "disagree": 0}, "mean_difference": -0.05, "mean_absolute_difference_as_percent_of_the_mean_size": 6.1, "mean_absolute_difference_in_changes_between_members_as_percent_of_their_mean_size": 2.7}}}, {"quantity": "shift from the substrate's own line, of a surface atom that the species has changed, in eV", "methods_and_checks": ["Plane-wave PAW DFT in VASP 6.6.1, as the difference of total energies with and without a core hole, corrected on a surface for the hole's periodic images. Each functional takes the same structure, which r²SCAN+rVV10 in our DFT code relaxed, mostly from a learned potential's proposal. Each element's binding energies are tied to one measured line, so the functionals' agreement on their size shows little, and it's their changes between members that test them. The runs have a frozen core, and on our test molecules r²SCAN's 2p shifts of Al, Si, P and S were on average 6 to 7% larger than all-electron PySCF's, by up to 0.6 eV, and some metals' were off by as large a share or more. A small shift whose initial- and final-state parts nearly cancel can be off by a larger one. A member with unlike atoms of an element gives the sort that its note names. Unless the quantity names an element, that atom can be of another element from one member to the next, as the one that binds comes first. Outside metals each face has its own zero, its vacuum level, so a change of binding energy between faces includes that of their potentials, and spectra wouldn't show it as it stands. Members can differ in their site and coverage, and their own records have the known errors."], "members": [{"member": "α-cristobalite SiO₂(101) with 4.9 F per nm²", "note": "2p3/2 of surface Si bonded to 3 O and F, and to O of the species; its sort is unchecked against measurements", "r²SCAN": 0.14, "HSE06": 0.15, "PBEsol": 0.1}, {"member": "α-cristobalite SiO₂(101) with 4.9 single silanols per nm²", "note": "1s of surface O bonded to H and Si, and to Al of the species; its sort is unchecked against measurements", "r²SCAN": 1.96, "HSE06": 1.96, "PBEsol": 1.87}, {"member": "α-cristobalite SiO₂(101) with 2.4 OSiMe₃ and 2.4 OH per nm²", "note": "1s of surface O bonded to H and Si, and to Al of the species; its sort is unchecked against measurements", "r²SCAN": 1.61, "HSE06": 1.6, "PBEsol": 1.49}], "agreement": {"margin": 0.1, "all methods": {"on_each_member's_sign": {"agree": 2, "disagree": 0, "too_close_to_tell": 1}, "on_each_pair's_order": {"agree": 3, "disagree": 0}}, "HSE06 against r²SCAN": {"on_each_member's_sign": {"agree": 3, "disagree": 0}, "on_each_pair's_order": {"agree": 3, "disagree": 0}, "mean_difference": 0.0, "mean_absolute_difference_as_percent_of_the_mean_size": 0.5, "mean_absolute_difference_in_changes_between_members_as_percent_of_their_mean_size": 1.1}, "PBEsol against r²SCAN": {"on_each_member's_sign": {"agree": 2, "disagree": 0, "too_close_to_tell": 1}, "on_each_pair's_order": {"agree": 3, "disagree": 0}, "mean_difference": -0.0833, "mean_absolute_difference_as_percent_of_the_mean_size": 6.7, "mean_absolute_difference_in_changes_between_members_as_percent_of_their_mean_size": 4.4}}}]}